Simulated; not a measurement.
{"film": "amorphous In–Ga oxide (In:Ga = 1:1)", "defect": "an oxygen vacancy", "method": "Plane-wave PAW DFT in VASP 6.6.1, with the potentials In_d, Ga_d_GW, Zn, O and H, at 450 eV, in a periodic amorphous cell of about 72 metal atoms, made self-consistent at the one k-point (¼, ¼, ¼). Each run begins with a rough one in PBEsol, which in a charged cell gives a BRMIX warning, as it starts from neutral atoms. Every run is a single point at a structure that r²SCAN relaxed in our DFT code, in a cell that a learned potential had quenched. A defect's structure is a minimum from a search about one site. It needn't be the lowest there, nor its charge the stable one. The cell has one defect for about 100 O, and a uniform background cancels any charge. Its O are matched to the perfect film's by the least movement, which also names any vacant site, and a distance from the defect is from the nearest of that site and its H. The O K edge is the absorption of X-rays by one O's 1s electron, in the dipole approximation, as the mean of three polarisations. The cell is made self-consistent, without spin, with a whole 1s electron or half of one taken from that O and from the cell, in the meta-GGA r²SCAN or LAK. With that density held, the empty levels are found at four special k-points. A line's energy is its level, plus the cost in total energy of the whole hole in the same functional, plus one constant for each method, which puts crystalline ZnO's highest peak at 537.6 eV, the median of seven published spectra, which span 1.1 eV. Lines are Gaussians, 1 eV wide at half height, and there are no vibrations or excitations of a second electron. Everything is for 528 to 548 eV. The edge is where the cross-section first reaches 0.25 Mb, the mean energy is weighted by it, and a peak is a maximum that stands out by 3% of the highest. An initial-state shift is the depth of r²SCAN's 1s level with no hole, less the mean in the perfect cell. For that, the levels of the half of the atoms that lie furthest from the defect are aligned with the perfect cell's. The O is the hydroxyl's, or at a vacancy the one within 4 Å whose level the vacancy changes most, up or down. It's compared with the O at the same site of the perfect film. A film's spectrum would be the mean over all its O. The initial-state shifts aren't corrected for the charged defect's periodic images or background. In, Ga and Zn count as bonded to O within 2.65, 2.35 and 2.5 Å, and to H within 2.45, 2.2 and 2.25, and H to O within 1.3.", "film's_making": "The film is modelled by 8 cubic, periodic and stoichiometric cells of 180 atoms, with no surface and no hydrogen of their own. A learned potential cooled each from a melt, at 10 K/ps from 1,900 to 700 K, at no pressure. r²SCAN relaxed the cells to zero pressure, though a cube keeps a shear stress of about 1 GPa, and aged them: it put a vacancy (neutral, and +2) or a proton at each O, or a hydride beside each metal atom, relaxed, undid that and relaxed again, and kept any form that was over 0.04 eV lower with no O–O or metal–metal bond. A wider search can still find lower ones. A sputtered or ALD film isn't made so, and its structure may differ.", "known_errors": "At three sites in r²SCAN with a whole hole, a 3×3×3 mesh in place of the four k-points changed the cross-section by 1% on average, and moved the edge and peaks by at most 0.1 eV, though a faint peak can come or go. No larger cell was tried, and no second code has repeated a spectrum.", "lab_check": "Six measured peaks of crystalline β-Ga₂O₃, In₂O₃ and Mg(OH)₂ were compared with our nearest ones. On the scale that we had fixed beforehand, from the highest peaks of ZnO and MgO, r²SCAN's with a whole hole were 1.0 eV off on average, or 30% of the peaks' spacing, which misses our bar of 15%. That matched different peaks of MgO, so after seeing the spectra we set the scale here on ZnO alone. On it the miss is 0.5 eV (15%) with a whole hole in either functional, which is no fresh test. Half a hole does as well on the oxides, but gives no separate first peak in the hydroxide. The heights weren't checked, and we found no measured spectrum of a film like these or of a defect.", "series": "O K edges: oxygen vacancies in amorphous In–Ga oxide (In:Ga = 1:1)", "cell": {"name": "cell 6, site 79", "atoms_with_no_defect": "In36 Ga36 O108", "side_Å": 13.23, "film's_density_g/cm³": 6.02}, "charge": "+2", "metals_about_the_vacant_site_in_the_perfect_film": "In3Ga", "atoms_within_4_Å_of_the_defect_or_described_below,_by_their_numbers_in_this_cell,_xyz_in_Å": "the vacant site: 0.00 0.00 0.00; O 117: 0.59 -0.26 2.06; In 8: 1.63 1.14 1.08; Ga 62: -0.04 -1.92 1.45; O 116: -0.63 -2.41 -0.26; In 29: -2.00 1.57 -0.68; O 168: -2.57 0.31 0.87; In 15: 0.38 -1.86 -2.06; O 119: -0.45 2.20 -1.91; O 137: 2.41 1.63 -0.80; O 129: 0.70 2.97 0.96; O 150: -1.62 -1.81 2.33; O 158: -0.93 -0.80 -3.17; O 165: 1.90 -0.60 -3.14; O 95: 2.09 -2.75 -1.51; O 163: 1.35 -3.07 1.74; In 28: 1.19 3.44 -1.16; In 35: -3.26 -1.79 0.99", "O": "atom 117", "is": "the most changed O within 4 Å", "neighbours_(and_how_many_O_each_metal_has)": "Ga at 1.87 Å (4 O), In at 2.00 Å (4 O), In at 2.25 Å (5 O)", "from_the_defect_Å": 2.16, "in_the_perfect_film": "Ga at 1.92 Å (5 O), In at 2.08 Å (5 O), In at 2.10 Å (5 O)", "moved_from_there_Å": 0.52, "initial-state_shift_in_r²SCAN_eV": 0.7, "of_which_the_change_from_the_perfect_film_eV": 0.83, "absorption_in_the_perfect_film": {"cross-section_in_Mb_at_every_0.5_eV_from_528_eV": {"r²SCAN, whole hole": "0.00 0.00 0.00 0.00 0.01 0.03 0.11 0.27 0.52 0.77 0.86 0.85 0.82 0.76 0.58 0.46 0.43 0.43 0.47 0.54 0.62 0.72 0.86 1.01 1.00 0.81 0.59 0.43 0.39 0.43 0.46 0.46 0.44 0.38 0.34 0.32 0.28 0.26 0.29 0.33 0.34", "r²SCAN, half a hole": "0.00 0.00 0.00 0.00 0.02 0.07 0.16 0.30 0.50 0.68 0.88 0.95 0.95 0.86 0.67 0.56 0.47 0.46 0.51 0.59 0.66 0.73 0.87 1.06 1.20 1.14 0.86 0.65 0.61 0.58 0.54 0.52 0.49 0.46 0.43 0.38 0.33 0.33 0.36 0.37 0.39", "LAK, whole hole": "0.00 0.00 0.00 0.00 0.01 0.04 0.13 0.31 0.57 0.80 0.85 0.83 0.78 0.69 0.55 0.44 0.40 0.41 0.45 0.53 0.62 0.72 0.83 0.93 0.91 0.77 0.58 0.43 0.40 0.43 0.45 0.46 0.43 0.37 0.33 0.31 0.28 0.27 0.30 0.32 0.34"}, "peaks_in_eV_(and_Mb)": {"r²SCAN, whole hole": "533.2 (0.86), 539.7 (1.03), 543.4 (0.46)", "r²SCAN, half a hole": "533.5 (0.95), 540.1 (1.21)", "LAK, whole hole": "533.0 (0.85), 539.7 (0.94), 543.4 (0.46)"}, "edge_eV": {"r²SCAN, whole hole": 531.45, "r²SCAN, half a hole": 531.35, "LAK, whole hole": 531.37}, "mean_energy_eV": {"r²SCAN, whole hole": 538.59, "r²SCAN, half a hole": 538.83, "LAK, whole hole": 538.55}}, "absorption_with_the_defect": {"cross-section_in_Mb_at_every_0.5_eV_from_528_eV": {"r²SCAN, whole hole": "0.00 0.00 0.00 0.00 0.03 0.17 0.32 0.28 0.45 0.72 0.85 0.81 0.74 0.78 0.91 0.75 0.54 0.52 0.51 0.51 0.51 0.53 0.62 0.67 0.66 0.63 0.55 0.45 0.41 0.40 0.40 0.37 0.33 0.31 0.30 0.32 0.36 0.39 0.36 0.33 0.34", "r²SCAN, half a hole": "0.00 0.00 0.00 0.00 0.03 0.14 0.27 0.38 0.52 0.71 0.84 0.85 0.76 0.87 1.02 0.84 0.74 0.72 0.67 0.62 0.60 0.65 0.74 0.77 0.79 0.75 0.65 0.57 0.54 0.54 0.50 0.43 0.39 0.35 0.34 0.38 0.43 0.42 0.38 0.38 0.39", "LAK, whole hole": "0.00 0.00 0.00 0.01 0.08 0.29 0.30 0.23 0.48 0.76 0.85 0.78 0.71 0.80 0.90 0.69 0.50 0.49 0.48 0.47 0.48 0.54 0.62 0.65 0.64 0.60 0.51 0.42 0.39 0.39 0.39 0.35 0.31 0.30 0.31 0.32 0.35 0.36 0.33 0.32 0.34"}, "peaks_in_eV_(and_Mb)": {"r²SCAN, whole hole": "531.0 (0.32), 533.1 (0.86), 535.0 (0.91), 539.6 (0.67), 546.4 (0.39)", "r²SCAN, half a hole": "533.2 (0.86), 534.9 (1.02), 540.0 (0.79), 546.1 (0.44)", "LAK, whole hole": "530.7 (0.34), 533.0 (0.85), 534.9 (0.91), 539.5 (0.65), 546.3 (0.36)"}, "edge_eV": {"r²SCAN, whole hole": 530.68, "r²SCAN, half a hole": 530.91, "LAK, whole hole": 530.4}, "mean_energy_eV": {"r²SCAN, whole hole": 538.29, "r²SCAN, half a hole": 538.46, "LAK, whole hole": 538.18}}, "change_from_the_perfect_film_eV": {"edge": {"r²SCAN, whole hole": -0.76, "r²SCAN, half a hole": -0.44, "LAK, whole hole": -0.97}, "mean energy": {"r²SCAN, whole hole": -0.29, "r²SCAN, half a hole": -0.37, "LAK, whole hole": -0.37}}, "run_times": ["r²SCAN ground state, with core levels and field gradients, in VASP, 2 runs (179 to 180 atoms): 509 to 664 s each on 16 vCPUs (AMD EPYC).", "r²SCAN single point with a core hole, and its absorption at that density, in VASP, 2 runs (179 to 180 atoms): 2,309 to 3,704 s each on 16 vCPUs (AMD EPYC).", "r²SCAN single point with half a core hole, and its absorption at that density, in VASP, 2 runs (179 to 180 atoms): 1,573 to 2,596 s each on 16 vCPUs (AMD EPYC, Intel Xeon).", "LAK single point with a core hole, and its absorption at that density, in VASP, 2 runs (179 to 180 atoms): 2,489 to 4,203 s each on 16 vCPUs (AMD EPYC).", "LAK ground state, with core levels and field gradients, in VASP, 2 runs (179 to 180 atoms): 1,086 to 1,495 s each on 16 vCPUs (AMD EPYC)."]}